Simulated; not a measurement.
{"formula": "BaSrAuAs", "space_group": "F-43m", "property": "lattice thermal conductivity", "of": {"temperature_K": 300}, "method": {"name": "the phonons' Boltzmann equation with three-phonon, four-phonon and isotope scattering, and wave-like tunnelling between branches, on forces from r²SCAN+rVV10", "program": "The DFT code, phono3py 4.13 and FourPhonon 1.3, with our own scripts for the force constants", "known_error": "In our test of r²SCAN near 300 K on 7 crystals with such strongly damped phonons, it was typically a factor of 1.4 from the measured value, and mostly too low."}, "notes": ["Ba and Sr are ordered here on sites with like surroundings, over which a real sample may mix them at random. The conductivity is the ordered model's. Scattering by disorder is left out, so the disordered alloy's may be several times lower, above all where it mixes unlike masses.", "The conductivity is a mean over directions, for the perfect lattice as it is at 0 K, whether or not that survives to this temperature.", "The force constants were fitted to the forces in 84 randomly displaced supercells, with Born charges found by perturbation theory with r²SCAN.", "The strongest bonds set the cubic forces' share, which says little of a loosely held atom.", "The carriers' medians are weighted by the heat that each mode carries, and that of the free path needn't be the product of the other two. These medians follow whichever modes still carry the heat, so more scattering can raise them.", "Branches are counted from the lowest at each wavevector.", "The phonons' mesh has 3,375 wavevectors, and a listed mode's share of the heat is that of all its equivalent wavevectors together. The modes nearest Γ also stand for the longer waves that the mesh misses, so their shares, and those of the lowest frequencies, depend on the mesh.", "Tunnelling between branches is in the conductivity, and is left out of the shares of the heat and of the medians.", "Wavevectors q are in the reciprocal axes of the conventional cell.", "The values leave out spin–orbit coupling."], "caution": "Some of these results are doubtful; see the notes after them.", "structure": {"cell": {"a": 7.752}, "sites": [["Ba", "4a", 0, 0, 0], ["Sr", "4b", 0.5, 0.5, 0.5], ["Au", "4c", 0.25, 0.25, 0.25], ["As", "4d", 0.75, 0.75, 0.75]], "relaxed_in": "r²SCAN+rVV10", "starting_structure": "a calculated one from the Alexandria database"}, "values": {"conductivity_W_per_m_K": 0.96, "isotopically_pure_conductivity_W_per_m_K": 0.97, "conductivity_in_100_nm_grains_W_per_m_K": 0.81, "frequency_below_which_heat_is_carried_in_100_nm_grains_cm-1": {"50%": 69, "90%": 119}, "percent_of_heat_by_the_lowest_three_branches_in_100_nm_grains": 40, "lattice_thermal_diffusivity_mm2_per_s": 0.69, "isochoric_heat_capacity_MJ_per_m3_K": 1.4, "heat_carriers": {"median_free_path_nm": 3.9, "median_speed_km_per_s": 1.5, "median_lifetime_ps": 2.9, "percent_of_heat_capacity_that_carries_half_the_heat": 3.9}, "frequency_below_which_heat_is_carried_cm-1": {"50%": 59, "90%": 111}, "percent_of_heat_by_frequency_cm-1": {"0 to 20": 28, "20 to 40": 20, "40 to 60": 2, "60 to 80": 20, "80 to 100": 13, "100 to 120": 8, "120 to 140": 6, "over 140": 2}, "percent_of_heat_by_branch": {"1": 13, "2": 19, "3": 18, "4": 4, "5": 8, "6": 10, "7 to 12": 28}, "modes_that_carry_the_most_heat": [{"branch": 3, "at": "q = (2/15, 0, 0)", "equivalent_wavevectors": 6, "frequency_cm-1": 20, "speed_km_per_s": 3.2, "lifetime_ps": 47, "percent_of_heat": 6.0}, {"branch": 2, "at": "q = (2/15, 2/15, 0)", "equivalent_wavevectors": 12, "frequency_cm-1": 17, "speed_km_per_s": 1.8, "lifetime_ps": 64, "percent_of_heat": 4.5}, {"branch": 3, "at": "q = (1/15, 1/15, 1/15)", "equivalent_wavevectors": 8, "frequency_cm-1": 15, "speed_km_per_s": 3.0, "lifetime_ps": 24, "percent_of_heat": 3.9}, {"branch": 1, "at": "q = (1/15, 1/15, 1/15)", "equivalent_wavevectors": 8, "frequency_cm-1": 10, "speed_km_per_s": 1.9, "lifetime_ps": 51, "percent_of_heat": 3.4}, {"branch": 2, "at": "q = (1/15, 1/15, 1/15)", "equivalent_wavevectors": 8, "frequency_cm-1": 10, "speed_km_per_s": 1.9, "lifetime_ps": 51, "percent_of_heat": 3.4}, {"branch": 3, "at": "q = (1/5, 1/15, 1/15)", "equivalent_wavevectors": 24, "frequency_cm-1": 30, "speed_km_per_s": 2.6, "lifetime_ps": 9.8, "percent_of_heat": 2.6}, {"branch": 2, "at": "q = (1/5, 1/15, 1/15)", "equivalent_wavevectors": 24, "frequency_cm-1": 17, "speed_km_per_s": 1.7, "lifetime_ps": 15, "percent_of_heat": 1.6}, {"branch": 3, "at": "q = (2/15, 2/15, 0)", "equivalent_wavevectors": 12, "frequency_cm-1": 25, "speed_km_per_s": 2.8, "lifetime_ps": 9.2, "percent_of_heat": 1.6}], "heat_capacity_weighted_anharmonic_linewidth_percent_of_frequency": 4.0, "cubic_forces_at_classical_thermal_displacements_percent_of_harmonic": 23, "four_phonon_percent_of_heat_carrying_phonons_scattering": 12, "tunnelling_percent_of_conductivity": 12}, "ground_state": {"method": "r²SCAN+rVV10", "program": "dft", "energy_above_hull_meV_per_atom": 44, "magnetic_order": "none"}, "notes_on_the_results": {"notes": ["The conductivity would be 13% higher without four-phonon scattering, and unchanged in the relaxation-time approximation.", "Our own correction for the longest sound waves, which phono3py's mesh samples poorly, gives 8% of the conductivity.", "The grains' walls are taken to scatter every phonon. The conductivity in grains includes 0.12 W/(m K) of tunnelling, which was calculated again with the walls' scattering added to the modes' widths.", "Tunnelling isn't calculated again for the mean values without four-phonon scattering and with one isotope of each element, but is held at 0.12 W/(m K).", "By the fitted force constants, the lowest optical mode at Γ is 62 cm⁻¹, with 60% of its kinetic energy on Au, 15% on Ba, 14% on As and 10% on Sr; and the lowest mode of the waves that double the cell, at L, is 39 cm⁻¹, moving the atoms mostly across the wavevector, with 87% of its kinetic energy on Au and 10% on Ba. Under 40 cm⁻¹ the fit can be off by tens of cm⁻¹, and can hide a weak instability. A mode can be low because its atoms are heavy, so these shares needn't show which atom is held most loosely.", "At 300 K its phonons are strongly damped. Heat then also shifts their frequencies, which is left out, and can change the value by a third or more.", "A separate calculation of its harmonic spectrum, by frozen waves, found no imaginary mode at its own wavevectors.", "The remaining notes are on the crystal's structure and ground state.", "At its size, the gap in r²SCAN+rVV10 is typically 20 to 40% too narrow, by our tests, and can be under half the real one."]}, "run_times": {"this_property": ["Drawing of randomly displaced supercells: 1 s on 4 vCPUs (AMD EPYC).", "r²SCAN+rVV10 single point, 60 runs: from 8 s (32 atoms, 6 k-points) to 30 s (32 atoms, 30 k-points) on 16 vCPUs (AMD EPYC), summing to 12 min.", "r²SCAN+rVV10 single point, 28 runs: from 11 s (16 atoms, 9 k-points) to 24 s (24 atoms, 2×2×2 k-mesh) on 4 vCPUs (AMD EPYC), summing to 8.2 min.", "r²SCAN DFPT permittivity and Born charges with their ground state (4 atoms, 6×6×6 k-mesh, 10×10×10 k-mesh for the density and further k-points of its own for the field's response): 84 s on 4 vCPUs (AMD EPYC).", "phono3py and FourPhonon, phonon Boltzmann transport with three-phonon scattering and randomly sampled four-phonon processes, after a fit of force constants to given forces (4 atoms, 3,375 three-phonon q-points): 1.7 min on 16 vCPUs (AMD EPYC).", "Together these used 4.3 vCPU-hours."]}}